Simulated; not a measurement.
{"formula": "Sr3Co2Ga3", "space_group": "C2/m", "property": "altermagnetism and spin splitting", "method": {"name": "r²SCAN", "program": "dft", "known_error": "Its classing of a given order agreed with a second analysis for all 137 antiferromagnets in our tests, so it is as sure as the calculated order and structure."}, "notes": ["The remaining notes are on the crystal's structure and ground state.", "r²SCAN puts the magnetic metals Cr, Fe and Co too low in energy beside many of their compounds, so one that has been made can seem unstable, most of all where that element is among its competing phases.", "r²SCAN can give a metal moments that are too large, or that the real one lacks, and can choose the wrong order."], "values": {"is_altermagnet": false, "largest_spin_moment_within_a_sphere_μB": 1.5}, "structure": {"cell": {"a": 17.95, "b": 3.968, "c": 5.606, "beta": 99.12}, "sites": [["Sr", "2a", 0, 0, 0], ["Sr", "4i", 0.1536, 0, 0.5599], ["Co", "4i", 0.2258, 0, 0.061], ["Ga", "2d", 0, 0.5, 0.5], ["Ga", "4i", 0.351, 0, 0.9325]], "relaxed_in": "r²SCAN", "starting_structure": "a calculated one from the Alexandria database"}, "ground_state": {"method": "r²SCAN", "program": "dft", "energy_above_hull_meV_per_atom": 162, "magnetic_order": "antiferromagnetic"}, "notes_on_the_results": {"notes": ["In the calculated order, spins are parallel out to 7.94 Å, and opposed in all of the Co–Co pairs at 8.03 Å and in none at 8.80 Å. The real crystal's pattern can be another.", "It isn't an altermagnet, since a translation takes one spin's atoms to the other's, which makes the two spins' bands the same at every k-point. None of the orders that were searched is one."]}}